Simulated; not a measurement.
{"formula": "MnNiIr2", "space_group": "I4/mmm", "property": "magnetic ground state among collinear orders", "method": {"name": "r²SCAN", "program": "dft", "known_error": "On metals of V to Ni other than oxides and halides in our tests, it told rightly whether a magnet has a net moment or is an antiferromagnet in 82 of 96, made strong magnets' net moments 14% too large on average, and gave moments to 13 of 22 that have no magnetic order. Its competing phases and elements may have used any of our builds. Put on one zero, their energies agreed within 0.13 meV per atom in nine of ten, but about one magnetic run in fifty ended in another state."}, "notes": ["The moments are spins alone, and a site's is that within a sphere whose radius is about 0.4 of its atom's shortest bond.", "The values with spin–orbit coupling rest on a further run, with no atom moved and the spins started along c. All the others leave it out.", "Plain r²SCAN's moments in the antiferromagnetic metals that we tested were about right where the measured ones are large, but 1 to 2 μB too high where those are about 2 μB or less. Plain r²SCAN also gives moments, small or large, to many metals that have no magnetic order."], "caution": "Some of these results are doubtful; see the notes after them.", "structure": {"cell": {"a": 3.795, "c": 7.251}, "sites": [["Mn", "2a", 0, 0, 0], ["Ni", "2b", 0, 0, 0.5], ["Ir", "4d", 0, 0.5, 0.25]], "relaxed_in": "r²SCAN", "starting_structure": "a calculated one from the Alexandria database"}, "values": {"magnetic_order": "antiferromagnetic", "kind_of_order_is_decided_in_this_method": true, "net_moment_μB_per_formula_unit": 0.0, "site_moments_μB": {"Mn": [3.35, -3.35], "Ni": [0.63, -0.63]}, "with_spin_orbit": {"sizes_of_spin_moments_μB": {"Mn": 3.34, "Ni": 0.61}}, "without_it_on_the_same_k_points": {"sizes_of_spin_moments_μB": {"Mn": 3.35, "Ni": 0.64}}, "list_of_orders": [{"order": "the ground state's order (spins opposed in none of the Mn–Mn pairs at 3.82 Å, all at 4.49 Å and none at 7.18 Å)", "energy_meV_per_magnetic_atom": -63}, {"order": "spins opposed in all of the Mn–Mn pairs at 3.82 Å, half at 4.49 Å and none at 7.18 Å", "energy_meV_per_magnetic_atom": -35}, {"order": "spins opposed in half of the Mn–Mn pairs at 3.82 Å, 3/4 at 4.49 Å and none at 7.18 Å", "energy_meV_per_magnetic_atom": -3.2}, {"order": "spins opposed in all of the Mn–Mn pairs at 3.82 Å, half at 4.49 Å and all at 7.18 Å", "energy_meV_per_magnetic_atom": -2.0}, {"order": "parallel spins on Mn with Ni opposed", "energy_meV_per_magnetic_atom": 0}]}, "ground_state": {"method": "r²SCAN", "program": "dft", "energy_above_hull_meV_per_atom": 51}, "notes_on_the_results": {"notes": ["By their coarse meshes of k-points, the list's energies can be several meV off.", "Spins are parallel out to 2.68 Å, and opposed in all of the Mn–Ni pairs at 3.63 Å and in none of the Mn–Mn pairs at 3.79 Å. The spins form alternating (001) layers, 3.6 Å apart.", "This is the lowest state found from seven collinear starts. The list's distances and energies, per Mn or Ni atom, are from rougher runs with fewer k-points, on the structure relaxed from parallel spins. With the two compared states relaxed and with the full k-points, this state lies 63 meV per Mn or Ni atom below the state whose large Mn spins are parallel. The list leaves out further states, from +10.5 up."]}}